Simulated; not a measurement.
{"material": "amorphous Sn₀.₈Zr₀.₂O₂ on monolayer MoSe₂", "family": "amorphous insulators on monolayer channels", "design": {"channel": "MoSe2", "host": "Sn", "guest": "Zr", "share": 0.2, "nitrogen": 0}, "what": "one periodic stack of amorphous Sn₀.₈Zr₀.₂O₂ and monolayer MoSe₂, with two interfaces", "formula": "Mo12Sn36Zr9H8O94Se24", "method": "A stack is periodic, with one perfect trigonal prismatic sheet of 12 formula units between the two faces of a film of the insulator. The film was melted and quenched alone by the learned potential PET-MAD, with every mass set to 25 u, and four hydrogens on each face, which extra anions balance (two H₂O in an oxide). Restraints kept it within 21 Å, the anions apart, and each hydrogen on an anion near its face. That potential, with D3's dispersion, laid the sheet on the film and set the stack's height. Then r²SCAN+rVV10 relaxed its atoms for up to about eight steps at Γ, and r²SCAN at one other k-point lined up the sheet and the film's middle by the potentials at their atoms. The insulator's edges are medians over 6 cells of the glass alone, which PET-MAD quenched and r²SCAN relaxed. They are from PBE0 with 1/ε∞ of exact exchange, in one snapshot of PET-MAD's zero-point and 300 K vibrations. The sheet is cut from the 2H crystal, as r²SCAN+rVV10 relaxes that. Its edges are the free sheet's in HSE06, each moved as spin–orbit coupling moves r²SCAN's. The code is our DFT code, but for the crystal, the spin–orbit shifts and the glass's ε∞, which are VASP's.", "check_against_measurements": {"summary": "This method failed its check, against 20 barriers for holes by photoemission on MoS₂ and WS₂ of one or more layers. A change of insulator was 1.31 eV off (root mean square), where 0.5 was allowed and predicting no change gives 1.28. The values were 1.0 eV off, and the worst, one each of TiO₂ and ZnO, 2.5 eV. Three changes of channel on silica were 0.95 eV off, against 0.57. Six conduction edges by internal photoemission were from 0.4 eV too low to 1.4 eV too high. These figures are from before hydrogen was tethered to the anions in the melt. The channel's gap, which the barrier for electrons subtracts, is unchecked, as are the density, the permittivity and the bonds.", "properties": {}}, "caveats": ["The barriers rest on the dipoles of the film's faces, which the potential and the assumed amount of hydrogen set, and the standard errors leave that out. The potential feels no long-range field, and nothing keeps a film unpolarised. So a stack's barriers are for the film's middle, between faces whose own can differ by 2 eV. An insulator that is grown on a sheet may meet it quite differently, and its screening of the sheet's gap isn't included.", "A stack has a gap if r²SCAN gives it over 0.3 eV at its one k-point. The others are averaged in, and the mean is unsound if they are the majority.", "By our own rule, a cell is partly crystallised if its cations' strongest Bragg peak is over half a perfect crystal's. Glassy ones have 0.15 to 0.4 of it, and some lie between.", "The hybrid's gaps of these glasses can miss those of real films by about 2 eV either way. Silica's is 9.9 eV against a measured 8.9 (Afanas'ev and Stesmans, 2000).", "The quick quench leaves defects in some films, such as molecules of water, or silicon with under four anions."], "this_stack": {"electron_barrier_ev": -1.001, "hole_barrier_ev": 2.692, "r2scan_gap_at_one_k_point_ev": 0.697}, "mean_of_all_stacks": {"electron_barrier_ev": -1.094, "hole_barrier_ev": 2.785, "percent_with_a_gap": 93.75}, "partly_crystallised": false, "strongest_bragg_peak_of_the_cations": 0.221, "closest_pair_across_without_hydrogen": {"atoms": "Se–O", "angstrom": 3.03}, "hydrogens_on_no_anion": 0, "quench_ps": 14.4, "structure_from_learned_potential": {"lattice_angstrom": [[11.46, 0.0, 0.0], [-5.73, 9.924, 0.0], [0.0, 0.0, 25.959]], "sites_fractional": [["Mo", 0.1613, 0.6711, 0.0618], ["Se", 0.8284, 0.3372, 0.9982], ["Se", 0.8266, 0.3386, 0.126], ["Mo", 0.328, 0.0051, 0.0612], ["Se", 0.995, 0.6699, 0.9976], ["Se", 0.9937, 0.6709, 0.1248], ["Mo", 0.161, 0.1707, 0.0618], ["Se", 0.8275, 0.8393, 0.9978], ["Se", 0.8299, 0.8375, 0.1247], ["Mo", 0.3269, 0.5031, 0.0619], ["Se", 0.9941, 0.1715, 0.9981], ["Se", 0.9945, 0.1707, 0.126], ["Mo", 0.494, 0.8379, 0.0621], ["Se", 0.1598, 0.503, 0.9988], ["Se", 0.1608, 0.5046, 0.126], ["Mo", 0.4934, 0.3376, 0.0615], ["Se", 0.1615, 0.0052, 0.9973], ["Se", 0.1609, 0.0036, 0.125], ["Mo", 0.6611, 0.6716, 0.0613], ["Se", 0.3267, 0.3373, 0.9981], ["Se", 0.3272, 0.3372, 0.1257], ["Mo", 0.8283, 0.005, 0.0619], ["Se", 0.4935, 0.6712, 0.9984], ["Se", 0.4938, 0.6701, 0.1254], ["Mo", 0.6611, 0.1724, 0.0617], ["Se", 0.3277, 0.837, 0.9975], ["Se", 0.3278, 0.8391, 0.1252], ["Mo", 0.8269, 0.5035, 0.0614], ["Se", 0.4949, 0.1718, 0.9974], ["Se", 0.4938, 0.1718, 0.1254], ["Mo", 0.9952, 0.8381, 0.0607], ["Se", 0.6605, 0.5046, 0.9976], ["Se", 0.6603, 0.5049, 0.1245], ["Mo", 0.9933, 0.3369, 0.0625], ["Se", 0.6602, 0.0038, 0.9985], ["Se", 0.6615, 0.0068, 0.1251], ["Sn", 0.3521, 0.6282, 0.6255], ["O", 0.7569, 0.693, 0.3069], ["O", 0.7193, 0.3665, 0.4454], ["O", 0.945, 0.5655, 0.4889], ["O", 0.2774, 0.0631, 0.2709], ["Sn", 0.9587, 0.1504, 0.7109], ["Sn", 0.2386, 0.1898, 0.6133], ["O", 0.1128, 0.496, 0.5406], ["Zr", 0.1937, 0.7609, 0.8201], ["Sn", 0.543, 0.4853, 0.5562], ["Zr", 0.1429, 0.673, 0.5229], ["O", 0.4419, 0.4453, 0.4875], ["O", 0.9928, 0.8961, 0.477], ["Sn", 0.9137, 0.1439, 0.8411], ["O", 0.4479, 0.5631, 0.308], ["O", 0.555, 0.0399, 0.2512], ["O", 0.9937, 0.3401, 0.8642], ["Sn", 0.7701, 0.7579, 0.8409], ["O", 0.4088, 0.9675, 0.6568], ["O", 0.7201, 0.5967, 0.5181], ["Zr", 0.9453, 0.3156, 0.3225], ["O", 0.9951, 0.9898, 0.7503], ["O", 0.5531, 0.0578, 0.5417], ["O", 0.1352, 0.3191, 0.7371], ["O", 0.8333, 0.1507, 0.3789], ["Sn", 0.6801, 0.9654, 0.4034], ["O", 0.6071, 0.7845, 0.4953], ["O", 0.0899, 0.983, 0.5953], ["O", 0.6188, 0.8236, 0.7549], ["O", 0.3164, 0.7073, 0.4782], ["O", 0.5756, 0.3205, 0.5381], ["O", 0.1083, 0.5298, 0.7865], ["O", 0.7477, 0.8319, 0.4091], ["O", 0.1184, 0.6036, 0.8807], ["O", 0.7911, 0.138, 0.5883], ["O", 0.7986, 0.4444, 0.8948], ["Sn", 0.6247, 0.6817, 0.3569], ["O", 0.0008, 0.6761, 0.3553], ["O", 0.1068, 0.139, 0.6716], ["O", 0.0841, 0.2155, 0.5734], ["Sn", 0.1389, 0.6797, 0.3028], ["O", 0.863, 0.4308, 0.591], ["O", 0.3395, 0.4736, 0.7992], ["Zr", 0.4098, 0.1068, 0.5176], ["Sn", 0.9238, 0.2438, 0.4483], ["O", 0.9767, 0.4923, 0.2898], ["Sn", 0.294, 0.4816, 0.3627], ["O", 0.8781, 0.3045, 0.5117], ["O", 0.0096, 0.7296, 0.2596], ["O", 0.8516, 0.1664, 0.2712], ["Sn", 0.5951, 0.0771, 0.621], ["O", 0.7555, 0.0734, 0.8866], ["O", 0.559, 0.5047, 0.3918], ["Sn", 0.9379, 0.4776, 0.8432], ["O", 0.4591, 0.6693, 0.4015], ["Sn", 0.0032, 0.9271, 0.6755], ["Sn", 0.5731, 0.3417, 0.3955], ["O", 0.6743, 0.5227, 0.6162], ["O", 0.2993, 0.6362, 0.7018], ["Zr", 0.1122, 0.4889, 0.7099], ["O", 0.6229, 0.2459, 0.6517], ["O", 0.2631, 0.911, 0.5269], ["O", 0.5052, 0.9543, 0.4158], ["O", 0.2812, 0.1406, 0.7782], ["Sn", 0.6435, 0.8631, 0.6795], ["O", 0.3403, 0.6988, 0.8288], ["O", 0.4272, 0.5863, 0.5595], ["Sn", 0.8597, 0.5923, 0.747], ["Sn", 0.5484, 0.3768, 0.6676], ["Sn", 0.7833, 0.7702, 0.4812], ["O", 0.5829, 0.8919, 0.6055], ["O", 0.1752, 0.9242, 0.6802], ["O", 0.041, 0.7162, 0.5871], ["Sn", 0.331, 0.7867, 0.4062], ["Sn", 0.834, 0.5757, 0.2941], ["O", 0.6739, 0.841, 0.2265], ["O", 0.7427, 0.4689, 0.2322], ["O", 0.7589, 0.4366, 0.3521], ["O", 0.9044, 0.954, 0.8477], ["Zr", 0.9923, 0.3351, 0.5876], ["Sn", 0.4196, 0.6122, 0.4815], ["O", 0.2772, 0.7711, 0.2481], ["O", 0.995, 0.5764, 0.6932], ["O", 0.8463, 0.9656, 0.6703], ["Zr", 0.2036, 0.4886, 0.8523], ["O", 0.8227, 0.4003, 0.7804], ["O", 0.1303, 0.3628, 0.3207], ["Sn", 0.2748, 0.2829, 0.4546], ["O", 0.1219, 0.0118, 0.3783], ["O", 0.1479, 0.9011, 0.8528], ["Sn", 0.6904, 0.9726, 0.54], ["Zr", 0.7239, 0.2469, 0.7245], ["O", 0.4133, 0.2078, 0.4429], ["O", 0.8497, 0.1591, 0.7703], ["Sn", 0.6917, 0.9906, 0.2685], ["Sn", 0.3712, 0.9589, 0.2746], ["O", 0.7374, 0.4466, 0.6988], ["O", 0.7421, 0.6504, 0.7797], ["Sn", 0.8818, 0.5867, 0.6321], ["O", 0.5433, 0.1669, 0.7508], ["O", 0.293, 0.294, 0.3741], ["Sn", 0.3589, 0.0447, 0.7215], ["O", 0.331, 0.5076, 0.9074], ["O", 0.8523, 0.6842, 0.4226], ["Zr", 0.2379, 0.8917, 0.6073], ["O", 0.8377, 0.9198, 0.54], ["O", 0.1666, 0.4544, 0.633], ["O", 0.9743, 0.4055, 0.4001], ["O", 0.7643, 0.0567, 0.4704], ["Sn", 0.2901, 0.13, 0.3428], ["O", 0.2815, 0.8765, 0.3436], ["O", 0.9859, 0.6641, 0.8065], ["O", 0.6719, 0.055, 0.6902], ["Sn", 0.4741, 0.6706, 0.7892], ["O", 0.8529, 0.707, 0.8977], ["Sn", 0.7738, 0.4071, 0.5216], ["O", 0.3587, 0.2073, 0.6844], ["O", 0.6322, 0.8761, 0.3315], ["O", 0.9313, 0.2969, 0.6759], ["Sn", 0.0362, 0.0497, 0.5277], ["O", 0.4863, 0.2024, 0.3412], ["O", 0.5296, 0.6745, 0.6577], ["O", 0.2938, 0.8867, 0.7668], ["O", 0.357, 0.1083, 0.5911], ["O", 0.4069, 0.3721, 0.6113], ["O", 0.2494, 0.4461, 0.4384], ["O", 0.1098, 0.1966, 0.838], ["O", 0.4863, 0.4503, 0.7247], ["O", 0.2405, 0.6293, 0.3547], ["O", 0.8813, 0.7257, 0.6816], ["O", 0.2431, 0.1589, 0.5153], ["O", 0.281, 0.7385, 0.591], ["O", 0.058, 0.1835, 0.4641], ["Sn", 0.8926, 0.5264, 0.4133], ["O", 0.1578, 0.7657, 0.4392], ["O", 0.5812, 0.6932, 0.8544], ["Sn", 0.1034, 0.0242, 0.8164], ["Sn", 0.0444, 0.8362, 0.4108], ["Sn", 0.3069, 0.3159, 0.7493], ["H", 0.6493, 0.4453, 0.2322], ["H", 0.6656, 0.856, 0.1905], ["H", 0.0163, 0.7197, 0.2229], ["H", 0.4346, 0.615, 0.2816], ["H", 0.7229, 0.1362, 0.8883], ["H", 0.8055, 0.5319, 0.9006], ["H", 0.9499, 0.7617, 0.893], ["H", 0.4261, 0.5602, 0.8986]]}, "structure_after_r2scan": {"lattice_angstrom": [[11.46, 0.0, 0.0], [-5.73, 9.924, 0.0], [0.0, 0.0, 25.959]], "sites_fractional": [["Mo", 0.1609, 0.6846, 0.0646], ["Se", 0.8269, 0.3497, 0.0006], ["Se", 0.8276, 0.352, 0.1291], ["Mo", 0.3274, 0.0181, 0.0642], ["Se", 0.9941, 0.6834, 0.0], ["Se", 0.9935, 0.6837, 0.1279], ["Mo", 0.1603, 0.1837, 0.0645], ["Se", 0.8276, 0.8528, 0.0002], ["Se", 0.8281, 0.8504, 0.1273], ["Mo", 0.3263, 0.5165, 0.064], ["Se", 0.9936, 0.1846, 0.0004], ["Se", 0.9944, 0.1847, 0.1288], ["Mo", 0.4936, 0.8509, 0.0651], ["Se", 0.1595, 0.517, 0.0006], ["Se", 0.161, 0.5179, 0.1286], ["Mo", 0.4932, 0.3505, 0.0642], ["Se", 0.1609, 0.0179, 0.9999], ["Se", 0.1607, 0.0172, 0.1283], ["Mo", 0.6598, 0.6845, 0.0635], ["Se", 0.3264, 0.3497, 0.0002], ["Se", 0.3268, 0.3505, 0.1284], ["Mo", 0.8276, 0.0185, 0.0647], ["Se", 0.493, 0.685, 0.0001], ["Se", 0.492, 0.6818, 0.1277], ["Mo", 0.661, 0.1851, 0.0653], ["Se", 0.3275, 0.8509, 0.0003], ["Se", 0.3275, 0.8526, 0.1285], ["Mo", 0.8265, 0.5167, 0.0641], ["Se", 0.495, 0.1846, 0.0004], ["Se", 0.4932, 0.1847, 0.1288], ["Mo", 0.9947, 0.851, 0.0639], ["Se", 0.6599, 0.5171, 0.9997], ["Se", 0.6595, 0.5185, 0.1272], ["Mo", 0.9934, 0.351, 0.0649], ["Se", 0.66, 0.0177, 0.0014], ["Se", 0.6613, 0.0183, 0.129], ["Sn", 0.3612, 0.6258, 0.6257], ["O", 0.753, 0.684, 0.3058], ["O", 0.7194, 0.3584, 0.4455], ["O", 0.9464, 0.5585, 0.4887], ["O", 0.2741, 0.0546, 0.2706], ["Sn", 0.9619, 0.1481, 0.7101], ["Sn", 0.2443, 0.1872, 0.6132], ["O", 0.1189, 0.4941, 0.5413], ["Zr", 0.1964, 0.7789, 0.8279], ["Sn", 0.5477, 0.4825, 0.5552], ["Zr", 0.1452, 0.6687, 0.5232], ["O", 0.441, 0.4388, 0.4872], ["O", 0.9927, 0.891, 0.4768], ["Sn", 0.908, 0.1505, 0.8418], ["O", 0.4434, 0.5543, 0.3079], ["O", 0.5517, 0.0329, 0.2562], ["O", 0.9874, 0.34, 0.8707], ["Sn", 0.7507, 0.7653, 0.8324], ["O", 0.4144, 0.9688, 0.6579], ["O", 0.7202, 0.5975, 0.5166], ["Zr", 0.9411, 0.3036, 0.3206], ["O", 0.0, 0.995, 0.7479], ["O", 0.5579, 0.0581, 0.541], ["O", 0.1417, 0.312, 0.7321], ["O", 0.8334, 0.1424, 0.3778], ["Sn", 0.6787, 0.9588, 0.402], ["O", 0.6072, 0.7834, 0.4937], ["O", 0.0934, 0.9777, 0.5935], ["O", 0.6119, 0.8262, 0.7518], ["O", 0.3166, 0.7009, 0.4775], ["O", 0.5802, 0.3183, 0.5375], ["O", 0.0863, 0.4866, 0.7862], ["O", 0.7476, 0.8264, 0.4078], ["O", 0.1178, 0.606, 0.8789], ["O", 0.7949, 0.1375, 0.5874], ["O", 0.8011, 0.4556, 0.894], ["Sn", 0.621, 0.6758, 0.3553], ["O", 0.0006, 0.6685, 0.3559], ["O", 0.1051, 0.1335, 0.6672], ["O", 0.0896, 0.2149, 0.5717], ["Sn", 0.1342, 0.6682, 0.3027], ["O", 0.8668, 0.425, 0.5907], ["O", 0.3328, 0.4683, 0.7984], ["Zr", 0.4122, 0.1028, 0.5172], ["Sn", 0.9251, 0.2363, 0.447], ["O", 0.9712, 0.4821, 0.2898], ["Sn", 0.2902, 0.4727, 0.3623], ["O", 0.8848, 0.2993, 0.5109], ["O", 0.0053, 0.7218, 0.2608], ["O", 0.8483, 0.1516, 0.2706], ["Sn", 0.6, 0.0797, 0.6211], ["O", 0.7392, 0.074, 0.8808], ["O", 0.5556, 0.4988, 0.3911], ["Sn", 0.9378, 0.4779, 0.8437], ["O", 0.4566, 0.6621, 0.4009], ["Sn", 0.0068, 0.9261, 0.6738], ["Sn", 0.5733, 0.3377, 0.3957], ["O", 0.6796, 0.5213, 0.6147], ["O", 0.3173, 0.6237, 0.7103], ["Zr", 0.1153, 0.4817, 0.7119], ["O", 0.6272, 0.2485, 0.6514], ["O", 0.2695, 0.9065, 0.5275], ["O", 0.5039, 0.9475, 0.4148], ["O", 0.2805, 0.1425, 0.7792], ["Sn", 0.6493, 0.8669, 0.6781], ["O", 0.3231, 0.6918, 0.8238], ["O", 0.4339, 0.5849, 0.5589], ["Sn", 0.8701, 0.5967, 0.7461], ["Sn", 0.5538, 0.3782, 0.6675], ["Sn", 0.7831, 0.769, 0.4801], ["O", 0.5861, 0.893, 0.6053], ["O", 0.1798, 0.9251, 0.6798], ["O", 0.047, 0.7105, 0.5866], ["Sn", 0.3301, 0.7799, 0.4052], ["Sn", 0.83, 0.5659, 0.2936], ["O", 0.6413, 0.8173, 0.2259], ["O", 0.7334, 0.4493, 0.2353], ["O", 0.7567, 0.4315, 0.3529], ["O", 0.8938, 0.9593, 0.8422], ["Zr", 0.9999, 0.333, 0.5884], ["Sn", 0.4211, 0.6075, 0.481], ["O", 0.2684, 0.7557, 0.2467], ["O", 0.0041, 0.5747, 0.6927], ["O", 0.8496, 0.964, 0.6685], ["Zr", 0.2009, 0.4854, 0.8534], ["O", 0.8174, 0.4058, 0.7812], ["O", 0.1269, 0.3531, 0.3203], ["Sn", 0.2751, 0.2765, 0.454], ["O", 0.1262, 0.0053, 0.3799], ["O", 0.1452, 0.9154, 0.8556], ["Sn", 0.6915, 0.9722, 0.5393], ["Zr", 0.7277, 0.2498, 0.7254], ["O", 0.4154, 0.2035, 0.4435], ["O", 0.856, 0.1687, 0.7685], ["Sn", 0.6863, 0.9777, 0.2655], ["Sn", 0.3625, 0.9449, 0.2708], ["O", 0.7462, 0.4508, 0.6974], ["O", 0.7668, 0.6774, 0.7713], ["Sn", 0.887, 0.5816, 0.6318], ["O", 0.5463, 0.17, 0.7502], ["O", 0.2899, 0.2849, 0.3736], ["Sn", 0.3596, 0.0452, 0.7228], ["O", 0.3353, 0.5134, 0.9059], ["O", 0.8514, 0.6772, 0.4227], ["Zr", 0.2441, 0.889, 0.6081], ["O", 0.8385, 0.9195, 0.5388], ["O", 0.1778, 0.458, 0.6343], ["O", 0.9704, 0.3959, 0.3988], ["O", 0.7616, 0.0527, 0.4688], ["Sn", 0.2908, 0.1225, 0.3421], ["O", 0.2813, 0.8662, 0.3416], ["O", 0.0026, 0.6678, 0.8033], ["O", 0.682, 0.0613, 0.6892], ["Sn", 0.4474, 0.6669, 0.777], ["O", 0.8166, 0.7025, 0.8912], ["Sn", 0.7773, 0.3969, 0.5214], ["O", 0.3627, 0.2076, 0.6843], ["O", 0.6296, 0.8676, 0.3309], ["O", 0.9411, 0.2985, 0.6739], ["Sn", 0.0383, 0.045, 0.5278], ["O", 0.4863, 0.1976, 0.3421], ["O", 0.5394, 0.6761, 0.6559], ["O", 0.2941, 0.8909, 0.7695], ["O", 0.3608, 0.1058, 0.5908], ["O", 0.4113, 0.3702, 0.6103], ["O", 0.2474, 0.4379, 0.4383], ["O", 0.1045, 0.2025, 0.8384], ["O", 0.4922, 0.4525, 0.7241], ["O", 0.2345, 0.6185, 0.3557], ["O", 0.8919, 0.726, 0.6782], ["O", 0.2443, 0.1524, 0.5144], ["O", 0.2891, 0.7373, 0.5933], ["O", 0.0579, 0.1749, 0.4629], ["Sn", 0.8921, 0.5192, 0.4132], ["O", 0.1609, 0.7642, 0.4395], ["O", 0.5601, 0.686, 0.8415], ["Sn", 0.0984, 0.0319, 0.8166], ["Sn", 0.0428, 0.8282, 0.4109], ["Sn", 0.314, 0.3192, 0.7508], ["H", 0.6551, 0.4556, 0.2263], ["H", 0.7153, 0.8228, 0.2056], ["H", 0.0113, 0.7184, 0.2234], ["H", 0.4304, 0.597, 0.2779], ["H", 0.7258, 0.1451, 0.8941], ["H", 0.7928, 0.5367, 0.8941], ["H", 0.9127, 0.7628, 0.8949], ["H", 0.4295, 0.5649, 0.8955]]}, "definitions": "The barrier for holes is the channel's valence edge less the insulator's, and that for electrons is the insulator's conduction edge less the channel's. By our own rule, the glass's valence edge passes over one filled level for every 20 anions, which in oxides usually puts it 0.2 to 0.7 eV under the highest, and with nitrogen can put it further. Its conduction edge passes over up to as many empty levels that are spread over fewer than ten atoms.", "run_times": ["r²SCAN and HSE06 on the channel in our DFT code, 2 runs (3 to 12 atoms): 10 to 58 s each on 16 vCPUs (AMD EPYC).", "melt, quench and vibrations of the glass with PET-MAD, 6 runs (105 atoms): 1,659 to 2,196 s each on 4 vCPUs (AMD EPYC).", "r²SCAN relaxation of the glass in our DFT code, 6 runs (105 atoms): 96 to 334 s each on 16 vCPUs (AMD EPYC, Intel Xeon).", "levels of the glass in our DFT code, once with HSE06 and twice with dielectric-dependent PBE0, 6 runs (105 atoms): 301 to 720 s each on 16 vCPUs (AMD EPYC, Intel Xeon).", "melt and quench of the film with PET-MAD, 16 runs (147 atoms): 1,055 to 3,185 s each on 4 vCPUs (AMD EPYC, Intel Xeon).", "relaxation of the sheet on the film with PET-MAD and D3, 16 runs (183 atoms): 414 to 853 s each on 4 vCPUs (AMD EPYC).", "r²SCAN+rVV10 relaxation of the stack in our DFT code, 16 runs (183 atoms): 95 to 271 s each on 16 vCPUs (AMD EPYC, Intel Xeon)."]}